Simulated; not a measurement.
{"formula": "La2Zn3Sn", "space_group": "Fmmm", "property": "Mössbauer parameters", "of": {"nucleus": "119Sn"}, "method": {"name": "r²SCAN", "program": "dft", "known_error": "In our tests its isomer shifts missed 27 measured ones by 0.12 mm/s on average, and its splittings were typically a quarter off, and too large for tin(II)."}, "notes": ["The parameters are for atoms at rest. Velocities are for the γ ray of 23.87 keV. The splitting has the sign of eQVzz, for the excited level's tabulated quadrupole moment Q of −132 mb (Stone, IAEA, INDC(NDS)-0833, 2021).", "The hyperfine field rests on the calculated magnetic order, leaves out its orbital and dipolar parts, and isn't given as a value. At Sb in Pd₂MnSb it was 15% too large (Phys. Rev. C 13, OSTI 7362589).", "The isomer shift is against CaSnO₃ or SnO₂, from the density at the nucleus by a straight line that is fitted to the measured shifts of 27 sites. How well it ranks similar crystals hasn't been tested.", "Spin–orbit coupling is left out, which can move the gradients at and beside Sn. In our tests it moved some heavy elements' by next to nothing, and Bi's in Bi₂Se₃ by over half.", "The gradients are those of the magnetic state, whose order, uneven filling of the orbitals or slight distortion can give a site a gradient or an asymmetry that the structure's symmetry forbids."], "caution": "The crystal's structure or ground state is in some doubt; see the notes after the results.", "structure": {"cell": {"a": 8.091, "b": 9.212, "c": 15.891}, "sites": [["La", "8f", 0.25, 0.25, 0.25], ["La", "8g", 0.2422, 0, 0], ["Zn", "8i", 0, 0, 0.1619], ["Zn", "16m", 0, 0.2442, 0.08], ["Sn", "8i", 0, 0, 0.3344]], "relaxed_in": "r²SCAN", "starting_structure": "a calculated one from the Alexandria database"}, "values": {"sites": {"Sn": {"isomer_shift_mm_per_s": 1.79, "quadrupole_splitting_mm_per_s": 0.28, "Vzz_1e21_V_per_m2": -3.32, "asymmetry": 0.25, "Vzz_axis": "along a", "contact_hyperfine_field_T": null}}}, "ground_state": {"method": "r²SCAN", "program": "dft", "energy_above_hull_meV_per_atom": 30, "magnetic_order": "ferromagnetic"}, "notes_on_the_results": {"notes": ["At Sn the calculation gives a contact hyperfine field of −5.4 T, counted as positive along the crystal's net spin moment.", "By Löwdin's projections, Sn's valence shell holds 1.46 s and 3.54 p electrons, of which the p orbital along the axis of Vzz holds 1.19 electrons, and the two across it 1.18 each on average. These counts move charge from anions to cations, so they compare only between sites with like neighbours, and to about 0.03 electron. In our tests an imbalance of under 0.2 electron followed the gradient poorly. In a few test crystals an s electron was worth about +3.6 mm/s of shift, and a p electron −0.4.", "The remaining notes are on the crystal's structure and ground state.", "DFT often gives a metal weak moments that the real one lacks, so this one's may not be real."]}, "run_times": {"this_property": ["r²SCAN single point with electric field gradients, 2 runs (12 atoms, spin-polarised): 43 s (288 k-points) and 1.9 min (720 k-points) on 16 vCPUs (AMD EPYC).", "r²SCAN single point (12 atoms, 288 k-points, spin-polarised): 55 s on 16 vCPUs (AMD EPYC).", "Together these used 56 vCPU-minutes."]}}